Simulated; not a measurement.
{"formula": "Ni8SiP2", "space_group": "Immm", "property": "electric field gradients and quadrupole couplings", "method": {"name": "r²SCAN", "program": "our DFT code", "known_error": "In our tests on 74 crystals, 83 quadrupole couplings of various elements lay typically 10% from the measured ones, and within 25% four times in five, though small ones can be far off."}, "notes": ["The gradients are for atoms at rest. Vzz is the tensor's principal value of largest size. A coupling is the size of eQVzz/h, for the isotope's tabulated quadrupole moment Q (Stone, IAEA, INDC(NDS)-0833, 2021). A site's number counts its element's sites in the structure's order."], "caution": "Some of these results are doubtful; see the notes after them.", "values": {"sites": {"Ni1": {"Vzz_1e21_V_per_m2": 1.15, "asymmetry": 0.86, "Vzz_axis": "along a", "isotope": "61Ni", "quadrupole_coupling_size_MHz": 4.52, "highest_NQR_line_MHz": 2.52}, "Ni2": {"Vzz_1e21_V_per_m2": -4.73, "asymmetry": 0.8, "Vzz_axis": "along b", "isotope": "61Ni", "quadrupole_coupling_size_MHz": 18.5, "highest_NQR_line_MHz": 10.2}, "Ni3": {"Vzz_1e21_V_per_m2": -2.45, "asymmetry": 0.88, "Vzz_axis": "towards a neighbouring Ni", "isotope": "61Ni", "quadrupole_coupling_size_MHz": 9.59, "highest_NQR_line_MHz": 5.38}, "Si": {"Vzz_1e21_V_per_m2": 2.16, "asymmetry": 0.19}, "P": {"Vzz_1e21_V_per_m2": -1.35, "asymmetry": 0.74}}}, "structure": {"cell": {"a": 3.525, "b": 6.28, "c": 10.625}, "sites": [["Ni", "4g", 0, 0.3044, 0], ["Ni", "4i", 0, 0, 0.1399], ["Ni", "8l", 0, 0.222, 0.3333], ["Si", "2b", 0, 0.5, 0.5], ["P", "4j", 0.5, 0, 0.3205]], "relaxed_in": "r²SCAN", "starting_structure": "a calculated one from the Alexandria database"}, "ground_state": {"method": "r²SCAN", "program": "our DFT code", "energy_above_hull_meV_per_atom": 57, "magnetic_order": "none"}, "notes_on_the_results": {"notes": ["By Löwdin's projections, Ni1's d orbitals hold 8.91 electrons, and dxy + dx²−y² − (dxz + dyz)/2 − dz² is −0.09, with z along the axis of Vzz; Ni2's d orbitals hold 8.94 electrons, and dxy + dx²−y² − (dxz + dyz)/2 − dz² is −0.10, with z along the axis of Vzz; Ni3's d orbitals hold 8.90 electrons, and dxy + dx²−y² − (dxz + dyz)/2 − dz² is −0.07, with z along the axis of Vzz. These counts move charge from anions to cations, so they compare only between sites with like neighbours, and to about 0.03 electron. A positive imbalance makes Vzz more positive, but uneven p orbitals, which aren't counted, often outweigh it.", "The gradient at Ni1, Ni2 and Ni3 is less sure than the known error says. In our repeats of gradients over 0.3 × 10²¹ V/m² that passed our other checks, our DFT code's and VASP's sizes differed by over a quarter at 17 of 48 sites of Ni and 12 of 44 of Ir, against 4% of all others.", "At Si and P, a coarser mesh of k-points may change the gradient by up to a quarter, or by 0.04 × 10²¹ V/m² where it is small.", "Where the asymmetry is near 1, Vzz's sign and axis say little."]}, "run_times": {"this_property": ["Our DFT code, r²SCAN single point with electric field gradients (11 atoms, 1,600 k-points): 21 s on 16 vCPUs (AMD EPYC).", "Our DFT code, r²SCAN single point with electric field gradients (11 atoms, 768 k-points): 30 s on 4 vCPUs (AMD EPYC).", "Our DFT code, r²SCAN single point (11 atoms, 768 k-points): 44 s on 4 vCPUs (AMD EPYC).", "Together these used 11 vCPU-minutes."]}}